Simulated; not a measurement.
{"formula": "Sr2Rh4InSb3", "space_group": "P-4m2", "property": "orbital make-up of the electronic states", "method": {"name": "r²SCAN, with Löwdin's projections of the states", "program": "our DFT code", "known_error": "In our tests on 61 crystals, our DFT code and VASP agreed within 0.05 eV on a centre and 1 point on a share nine times in ten, but another choice of orbitals often changes a share by 10 to 60% of itself, and typically moves a centre by 0.1 eV, or by 0.3 for an early metal's d and 0.7 for a metal's p."}, "notes": ["Our DFT code projects the states on free atoms' orbitals, made orthogonal by Löwdin's method, and our own script averages over energy, so counts and shares are approximate.", "A shell's centre is the mean energy of the middle 80% of its filled states, over all its element's atoms, and its marks are the means around their 10% and 90% points. Its count includes its share of the bonds, so a formally empty shell has one too.", "Energies are from the Fermi level, and states are counted down to −12 eV, or −17 for In 5s, In 5p, Sb 5s and Sb 5p. A shell may have gaps between its marks, so its centre is a mean and needn't be a level. Weight in a distant band can pull a mark far out, and the centre too.", "Densities of states are of both spins, and are converged to about 5%, except beside narrow peaks and in dips. Those at the Fermi level are averaged over about 0.1 eV, so beside a steep edge they take in its tail.", "The rest of the states lies in shells that aren't named, such as most elements' outer s, or in no orbital, as between the atoms. Most metals' empty p shells aren't projected on, so their neighbours' counts and shares take in part of that weight.", "The empty d shell of Sr is projected on for the shares, and not for the counts.", "The d shell of Sr is wide enough to take in part of the neighbours' states, so its weight at the Fermi level can be too high.", "These states are calculated without spin–orbit coupling, which would split In 5p and Sb 5p."], "caution": "The crystal's structure or ground state is in some doubt; see the notes after the results.", "structure": {"cell": {"a": 4.533, "c": 10.712}, "sites": [["Sr", "2g", 0, 0.5, 0.2472], ["Rh", "1a", 0, 0, 0], ["Rh", "1b", 0.5, 0.5, 0], ["Rh", "2g", 0, 0.5, 0.6308], ["In", "1c", 0.5, 0.5, 0.5], ["Sb", "1d", 0, 0, 0.5], ["Sb", "2g", 0, 0.5, 0.8724]], "relaxed_in": "r²SCAN", "starting_structure": "a calculated one from the Alexandria database"}, "values": {"filled_shells": {"Rh 4d": {"electrons_per_atom": 8.6, "centre_eV": -2.44, "lower_mark_eV": -4.3, "upper_mark_eV": -1.1}, "In 5s": {"electrons_per_atom": 1.3, "centre_eV": -5.96, "lower_mark_eV": -8.0, "upper_mark_eV": -2.0}, "In 5p": {"electrons_per_atom": 2.1, "centre_eV": -3.1, "lower_mark_eV": null, "upper_mark_eV": -0.4}, "Sb 5s": {"electrons_per_atom": 1.6, "centre_eV": -10.14, "lower_mark_eV": -10.8, "upper_mark_eV": -6.0}, "Sb 5p": {"electrons_per_atom": 3.5, "centre_eV": -3.68, "lower_mark_eV": -5.3, "upper_mark_eV": -0.7}}, "states_at_the_fermi_level_per_eV_per_atom": 0.6, "mean_states_per_eV_per_atom_in_ranges_from_the_fermi_level": {"−1.5 to 0 eV": 0.58, "−0.3 to 0 eV": 0.7, "0 to 0.3 eV": 0.59, "0 to 1.5 eV": 0.47}, "shares_at_the_fermi_level_percent": {"Rh 4d": 44, "Sb 5p": 22, "Sr 4d": 16, "In 5p": 8, "Sb 5s": 2, "In 5s": 1, "the rest": 7}, "states_at_the_fermi_level_per_eV_per_atom_of_its_element": {"Sr 4d": 0.47, "Rh 4d": 0.67, "In 5s": 0.054, "In 5p": 0.48, "Sb 5s": 0.042, "Sb 5p": 0.45}}, "ground_state": {"method": "r²SCAN", "program": "our DFT code", "energy_above_hull_meV_per_atom": 0, "magnetic_order": "ferromagnetic", "kind_of_order_is_decided_in_this_method": false}, "notes_on_the_results": {"notes": ["Part of In 5p lies far down, among the s bands, which pull its lower mark down to −8.3 eV, so that isn't given as a value.", "Within 1.5 eV of the Fermi level the density of states, per eV and atom and averaged over about 0.1 eV, is highest (0.85) at the lower end of that range. Within 1.5 eV of the Fermi level it is lowest (0.34) at the upper end of that range.", "The remaining notes are on the crystal's structure and ground state.", "The magnetic order is undecided, since the lowest states are too close to rank with confidence. DFT often gives a metal weak moments that the real one lacks, so this one's may not be real."]}, "run_times": {"this_property": ["Our DFT code, r²SCAN single point with density of states, 2 runs (10 atoms, 256 k-points, 1,350-point k-mesh for the density of states, spin-polarised): 95 s to 1.8 min each on 16 vCPUs (AMD EPYC).", "Of these, the runs added for the analysis of the shells (methods run: r²SCAN) used 25 vCPU-minutes.", "Of these, the runs added for the analysis of the Fermi level (methods run: r²SCAN) used 28 vCPU-minutes.", "A calculation may also rest on runs that weren't added for it."]}}